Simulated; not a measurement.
{"formula": "BiCuOSe", "space_group": "P4/nmm", "property": "point defect", "of": {"defect": "Cu vacancy"}, "method": {"name": "DD-RSH-CAM supercell at one k-point, with the atoms held where r²SCAN left them after a search in PBEsol, and corrected for its size", "program": "VASP 6.6.1, with our DFT code for the band gap and the permittivities, and pydefect 0.10.1 for the correction"}, "notes": ["Charges from +1 to −1 were calculated, in a supercell of 64 atoms whose images lie 11.1 Å apart. There, at one mean-value k-point, away from Γ, VASP relaxed seven defect structures with PBEsol, and then, with r²SCAN, the best at each charge that the defect held. A relaxation stops, often at its first step in the second functional, once it is predicted to gain under 4 meV more in the first or 8 meV in the second, and that gain is counted. One that runs out of steps may have up to 50 meV left. The size correction (after Kumagai and Oba) uses a static permittivity of 40 to 136 by axis.", "A shallow level's depth isn't the hybrid's own, since the model takes its mass and permittivity from the study in r²SCAN.", "The remaining notes are on the crystal's structure and ground state.", "The ground state's two gaps alone don't show whether spin–orbit coupling has inverted the bands.", "r²SCAN puts Cu's and Ag's filled d levels too high, so such a compound's gap is typically 0.6 to 1.1 eV too narrow, and can close.", "With spin–orbit coupling a gap in r²SCAN is usually too narrow, unless the bands are inverted, so it needn't be nearer the real one than the gap without."], "caution": "Some of these results are doubtful; see the notes after them.", "structure": {"origin_choice": 2, "cell": {"a": 3.916, "c": 9.035}, "sites": [["Bi", "2c", 0.25, 0.25, 0.3612], ["Cu", "2a", 0.75, 0.25, 0], ["O", "2b", 0.75, 0.25, 0.5], ["Se", "2c", 0.25, 0.25, 0.8276]], "relaxed_in": "r²SCAN", "starting_structure": "a calculated one from the Materials Project"}, "values": {"host_band_gap_eV": 1.26, "stable_charges": [0, -1], "transition_levels": [{"charges": "0/-1", "above_valence_band_eV": 0.0, "below_conduction_band_eV": 1.26, "kind": "shallow acceptor"}]}, "ground_state": {"method": "r²SCAN", "program": "our DFT code", "energy_above_hull_meV_per_atom": 0, "magnetic_order": "none"}, "notes_on_the_results": {"notes": ["VASP then ran DD-RSH-CAM on two of the defect's structures and on the perfect cell, with the atoms held. Those are the states that were stable in r²SCAN or might become so, and the hybrid hasn't tested any other charge. The valence-band top is the perfect cell's highest level, moved by r²SCAN's step from its k-point to the true top, and the gap of 1.3 eV is DD-RSH-CAM's by our DFT code. These values leave out spin–orbit coupling, which narrows the ground state's gap by 0.35 eV. DD-RSH-CAM's share of exact exchange falls from 100% at short range to 8% at long range, which is the inverse of the crystal's electronic permittivity, and is half way between at 0.4 Å. In our tests DD-RSH-CAM gives Cu₂O its measured gap, but makes those of CuCl, CuBr and CuI 0.5 to 0.8 eV too wide.", "As the Fermi level rises through the gap, the defect's charge goes from 0 to −1. (0/−1) is shallow: no deeper state of its hole was found, and a hydrogen-like model with a calculated band mass of 0.61 free-electron masses binds it by under 0.01 eV. No positive state was found to be stable in the gap.", "Counting from the valence-band top, the study from r²SCAN's energies, in HSE06's gap of 1.1 eV, has (0/−1) shallow, under 0.01 eV from the valence-band top by a hydrogen-like model.", "At a charge of −1, its 4 nearest Se (at first 2.50 Å away) move by under 0.05 Å on average, and its 4 nearest Cu (at first 2.77 Å away) move by under 0.05 Å on average.", "In DD-RSH-CAM some of the charge is in a band at a charge of 0, so that state is left out.", "These further numbers aren't settled. A state at a charge of 0 isn't counted, since some of the charge is in a band. If it is counted, then by DD-RSH-CAM's own states, at 0 and −1, (0/−1) lies 0.09 eV above the valence-band top. The energy of so spread a hole depends on the cell. At its one k-point, the perfect crystal's highest filled level lies 0.11 eV below the valence-band top, and the hole gains up to 0.14 eV by exchange with itself."], "on_the_method": {"known_error": "This sort of defect wasn't checked systematically, but donors' levels deeper than 0.1 eV were 0.4 eV from measured ones on average, and anion vacancies' 0.2 eV."}}, "run_times": {"this_property": ["Our DFT code, r²SCAN DFPT permittivity and Born charges with their ground state (8 atoms, 256 k-points, 1,014-point k-mesh for the density and further k-points of its own for the field's response): 49 s on 16 vCPUs (AMD EPYC).", "Our DFT code, RPA@r²SCAN dielectric matrix at one q-point with its ground state (8 atoms, 4 k-points, 1,244 empty bands, 150 eV screening cutoff): 21 s on 16 vCPUs (Intel Xeon).", "Our DFT code, DD-RSH-CAM single point (8 atoms, 147 k-points): 63 s on 16 vCPUs (Intel Xeon).", "Our DFT code, DD-RSH-CAM's screened stand-in single point with band energies (8 atoms, 147 k-points, bands at 6 k-points): 3.0 min on 16 vCPUs (Intel Xeon).", "Our DFT code, r²SCAN single point (8 atoms, 64 k-points): 7 s on 4 vCPUs (Intel Xeon).", "Our DFT code, r²SCAN single point (8 atoms, 256 k-points): 6 s on 4 vCPUs (Intel Xeon).", "Our DFT code, HSE06 single point with band energies (8 atoms, 147 k-points, bands at 6 k-points): 1.7 min on 16 vCPUs (Intel Xeon).", "Our DFT code, r²SCAN single point with band energies (8 atoms, 128 k-points, bands at 4 k-points): 8 s on 4 vCPUs (Intel Xeon).", "Our DFT code, r²SCAN DFPT Γ-point phonons, permittivity and Born charges with their ground state (8 atoms, 256 k-points, 1,014-point k-mesh for the density and further k-points of its own for the field's response): 2.1 min on 4 vCPUs (AMD EPYC 9R45).", "Our DFT code, r²SCAN DFPT Γ-point phonons with their ground state (8 atoms, 1,152 k-points): 6 s on one H100 GPU.", "pydefect, finite-size charge corrections, 7 runs: 2 to 3 s each on 4 vCPUs (AMD EPYC), summing to 17 s.", "Its runs, timed or not, include those on the perfect crystal, and the semilocal search for the defect's structures."]}}